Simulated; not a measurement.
{"step": "C2* → 2 C*", "face": "NbSi₂(10-12)", "about": "Part of a network of reactions for the thermal atomic layer deposition of NbSi2 on itself. The slab was cut from the crystal at rev-vdW-DF2's lattice (a = 4.810, c = 6.607 Å), and is 7.6 Å thick, with its lowest 52% of atoms held and Si outermost. In rev-vdW-DF2 it had the lowest surface energy, by only 1 to 3%, of 24 endings of 6 low-index faces that aren't polar, each in its smallest cell, at chemical potentials midway between those of the film's equilibria with its two neighbouring solids. In rev-vdW-DF2's tests of this slab with Cl, CO and an adatom, a finer k-mesh than the energies' moved an energy of adsorption by up to 0.006 eV (0.5%), a wider cell (where the site was the same) by 0.01 eV (1.0%), and more held layers by 0.03 eV (2.5%), where the percentages are of those energies' mean size.", "method": "Plane-wave PAW DFT in our DFT code. rev-vdW-DF2 made the structures and vibrations, from starts that learned potentials proposed, and r²SCAN+rVV10, optB88-vdW and RPBE are single points on those structures. optB88-vdW is close kin to rev-vdW-DF2, so their agreement shows little, and RPBE has no dispersion, so it binds large fragments too weakly. A star marks what is adsorbed. Each fragment is alone in its cell on a clean face, where a film that grows is crowded and rough. Energies are electronic, with no zero-point energy unless they say so. The slab is Nb27Si60, with its lowest 45 atoms held, in a cell of 1.53 nm² by 20 Å, with a dipole correction. Its k-mesh is 2×2 shifted for structures and 3×3 shifted for energies, which are extrapolated from a Gaussian smearing of 0.2 eV. Each energy had a search for lower electronic states. rev-vdW-DF2's also tested for a magnet, and the other methods have spin only where it found one. Wavenumbers are with the slab held still, so by the reduced mass the stretch of a bond to one of its atoms is too low, by up to about half where that atom is much the lighter. Reactants and products are each at their lowest found, and apart, from runs that aren't among those timed here. Atoms count as bonded within 1.22 times the sum of their covalent radii plus 0.1 Å, and hollows of different stacking aren't told apart.", "search": "The learned potential PET-MAD began 18 scans and 40 guesses with the bonds half made, and refined the lowest, which it also tried at 24 other places. Another learned potential climbed from 32 copies of the lowest tops. DFT tried 2 of the lowest paths, and a lower one may exist. Moves between sites and conformers are taken to be faster than the step. One calculator jumped between all these structures, which is the likely cause of any warning on its trajectory's energy.", "known_errors": ["Against 15 barriers of small molecules on Ru, Rh, Ir and NiAl, derived from measurements (three are those of functionals that match molecular beams, one of them RPBE), the mean absolute error was 0.41 eV (46% of the mean size) in rev-vdW-DF2, 0.50 (55%) in r²SCAN+rVV10, 0.35 (39%) in optB88-vdW and 0.16 (18%) in RPBE. On average rev-vdW-DF2 put the 7 from the gas 0.56 eV (77%) too low, the 5 splittings on the surface 0.29 eV (31%) too low and the 3 recombinations 0.28 eV (22%) too high. In rev-vdW-DF2, 29 differences between them of over 0.2 eV (0.87 on average) were 58% off, and 86% had the right sign. So rev-vdW-DF2 missed our pass mark (0.2 eV and 25%, with differences under 50% off and 85% right in sign). RPBE met it. Trends between faces are barely tested. No measured case had a halogen, a precursor or a large ligand, or was on Mo or a silicide.", "No measured case had B, Si, P, a bare cluster or a C–C scission, and the error in an energy of formation grows with each atom.", "A random 162 steps were searched again on PET-MAD alone, about three times as hard and from another seed. In rev-vdW-DF2 its top was over 0.1 eV lower (about 14% of a typical barrier) in 24, and that much higher in 11. Only 10 of the lower ones were converged saddles that lead to the products, and those were at most 0.5 eV lower.", "As a test of the program alone, VASP made r²SCAN+rVV10 single points on the same structures for 1099 steps of smaller fragments without spin. Its barriers differed from our DFT code's by a mean 0.004 eV (0.6% of their mean size), and by at most 0.03."], "outcome": "The top is a saddle that was converged on DFT's forces, with a negative curvature along its mode. DFT relaxations from its two sides gave the structures before and after it. Those could stop at 0.05 eV/Å, so either may be a shelf and no true minimum.", "top_above_the_reactants_eV": {"rev-vdW-DF2": 1.43, "r²SCAN+rVV10": 1.54, "optB88-vdW": 1.33, "RPBE": 1.49, "range": "0.21 eV, 15% of their mean size (0.21 eV without RPBE)"}, "reaction_energy_eV": {"rev-vdW-DF2": 0.29, "r²SCAN+rVV10": 0.39, "optB88-vdW": 0.21, "RPBE": 0.44, "range": "0.23 eV, 69% of their mean size (0.18 eV without RPBE)", "signs": "agree"}, "rates": {"about": "By transition-state theory, at kT/h over the highest in free energy of the top and the two sides, with no tunnelling, diffusion or count of equivalent paths. Where two fragments meet, a constant is per site, and is to be multiplied by both coverages. The adsorbate's atoms vibrate harmonically on a rigid slab, with imaginary modes and those under 50 cm⁻¹ raised to that, which understates the entropy of what is loosely bound.", "°C": [200, 300, 400], "forward": {"rev-vdW-DF2_zero_point_change_to_the_top_eV": -0.05, "rev-vdW-DF2_prefactor_over_the_top_at_300_°C_per_s": "5.0e+12", "log10_rate_constant_per_s": {"rev-vdW-DF2": [-2.0, 0.6, 2.4], "r²SCAN+rVV10": [-3.3, -0.4, 1.5], "optB88-vdW": [-1.0, 1.4, 3.1], "RPBE": [-2.7, 0.0, 1.9], "range": [2.3, 1.8, 1.6], "range_without_RPBE": [2.3, 1.8, 1.6]}}, "backward": {"rev-vdW-DF2_zero_point_change_to_the_top_eV": -0.01, "rev-vdW-DF2_prefactor_over_the_top_at_300_°C_per_s": "6.6e+12", "log10_rate_constant_per_s": {"rev-vdW-DF2": [0.8, 2.9, 4.4], "r²SCAN+rVV10": [0.7, 2.8, 4.4], "optB88-vdW": [1.0, 3.1, 4.5], "RPBE": [1.7, 3.7, 5.1], "range": [1.0, 0.9, 0.7], "range_without_RPBE": [0.3, 0.3, 0.1]}}}, "in_rev-vdW-DF2": {"apart": {"C2*": "C to 2 Nb and 1 Si (×2)", "C*": "C to 3 Nb and 3 Si"}, "along_the_path": {"before": {"eV_against_the_top_on_the_structures_mesh": -1.36, "parting_C1–C2_Å": 1.46, "bonded": "C to 2 Nb and 1 Si; C to 1 Nb and 2 Si"}, "top": {"eV_against_the_top_on_the_structures_mesh": 0.0, "parting_C1–C2_Å": 2.41, "bonded": "C to 2 Nb and 1 Si; C to 1 Nb and 2 Si"}, "after": {"eV_against_the_top_on_the_structures_mesh": -0.26, "parting_C1–C2_Å": 3.24, "bonded": "C to 2 Nb and 1 Si; C to 1 Nb and 2 Si"}}, "at_the_top": {"bonds_to_the_slab_Å": {"C1–Si(s)": [1.81], "C1–Nb(s)": [2.04, 2.18], "C2–Si(s)": [1.8, 1.82], "C2–Nb(s)": [2.25]}, "bader_charge_e": -3.43, "bader_charges_e": {"C1": -1.52, "C2": -1.91}, "work_function_eV": {"clean": 4.98, "with_it": 5.06}, "d_band_centre_of_the_bonded_atoms_when_clean_eV": 0.6, "largest_move_of_a_slab_atom_Å": 0.48, "wavenumbers_cm-1": "279 334 430 517 638 774", "structure_Å": "C1 0.00 0.00 -0.01; C2 -1.14 2.10 0.30; Nb(s) -1.29 0.84 -1.56; Nb(s) 1.70 -0.30 -1.11; Si(s) -0.79 -1.62 -0.18; Si(s) -0.31 3.45 -0.57; Si(s) -2.96 2.16 0.22"}}, "doubts": ["Some of these results are doubtful; see the notes after them."], "notes_on_the_results": {"doubts": ["On a rigid slab the saddle has no imaginary mode, so its lowest one is left out of the rates."]}, "run_times": ["a search for a fragment's poses with the learned potential PET-MAD (89 atoms): 165 s on 16 vCPUs (Intel Xeon).", "a search for a step's saddles with the learned potential PET-MAD (89 atoms): 382 s on 16 vCPUs (Intel Xeon).", "rev-vdW-DF2 search for a saddle and its ends in our DFT code, with the learned potential PET-MAD choosing the steps (89 atoms): 523 s on 16 vCPUs (AMD EPYC).", "rev-vdW-DF2 relaxation of a slab in our DFT code (87 atoms): 33 s on 16 vCPUs (AMD EPYC).", "rev-vdW-DF2 single point on a slab in our DFT code, with a search for lower electronic states, 3 runs (87 to 89 atoms): 21 to 811 s each on 16 vCPUs (AMD EPYC, Intel Xeon).", "r²SCAN+rVV10 single point on a slab in our DFT code, with a search for lower electronic states, 2 runs (87 to 89 atoms): 93 to 115 s each on 16 vCPUs (AMD EPYC).", "optB88-vdW single point on a slab in our DFT code, with a search for lower electronic states, 2 runs (87 to 89 atoms): 49 to 50 s each on 16 vCPUs (Intel Xeon).", "RPBE single point on a slab in our DFT code, with a search for lower electronic states, 2 runs (87 to 89 atoms): 27 to 35 s each on 16 vCPUs (AMD EPYC).", "searches for saddles and their ends with a learned potential, and not DFT (89 atoms): 5 s on one shared H100.", "rev-vdW-DF2 force constants of an adsorbate by finite differences in our DFT code (89 atoms): 130 s on 16 vCPUs (AMD EPYC)."]}